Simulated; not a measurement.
{"formula": "Rb2SrUS4", "space_group": "P2/m", "property": "relaxed structure and formation energy", "method": {"name": "r²SCAN+rVV10", "program": "dft", "known_error": "On compounds of Pa to Cm in our tests, with or without rVV10, it missed over 50 measured formation enthalpies by 0.07 to 0.08 eV per atom and 147 volumes by 2.2% on average. Its competing phases and elements may have used any of our builds. Put on one zero, their energies agreed within 0.13 meV per atom in nine of ten, but about one magnetic run in fifty ended in another state."}, "notes": ["A learned potential took the relaxation's first steps, and DFT finished it. No distortion of lower symmetry was looked for, except any that an order of spins or orbitals brings, so the crystal may be unstable against one.", "The hull is built from a list of measured and predicted phases of these elements, in the same method. Most of those were relaxed by a learned potential and then loosely by DFT, which in a few left the potential's cell as it was.", "In our tests the cohesive energies of Th to Cm missed by up to 1 eV per atom.", "A label such as Rb1 counts that element's sites, in the structure's order.", "The formation energy is relative to bcc Rb, fcc Sr (ferromagnetic in r²SCAN+rVV10, unlike the real metal; the moments lower that metal by about 8 meV per Sr atom), α-U and orthorhombic S₈.", "Our list of phases has no other structure of this formula, so none was compared.", "A partly filled 5f shell has several states in r²SCAN, and a calculation can end in one that is up to 0.1 eV per atom above the lowest, with another gap and another ranking of the magnetic orders.", "The moments on uranium are the spins alone, without the orbital moment, which opposes the spin and is usually as large or larger. The real moments on uranium, and their order, may be quite different, or they may vanish.", "Uranium has no stable isotope, so this crystal is radioactive.", "r²SCAN+rVV10 can choose the wrong magnetic order, or give one to a crystal that really has none."], "caution": "Some of these results are doubtful; see the notes after them.", "structure": {"cell": {"a": 7.315, "b": 4.223, "c": 7.949, "beta": 107.68}, "sites": [["Rb", "1a", 0, 0, 0], ["Rb", "1e", 0.5, 0.5, 0], ["Sr", "1f", 0, 0.5, 0.5], ["U", "1g", 0.5, 0, 0.5], ["S", "2m", 0.262, 0, 0.6983], ["S", "2n", 0.2873, 0.5, 0.3044]], "relaxed_in": "r²SCAN+rVV10", "before_relaxation": {"source": "a calculated one from the Alexandria database", "space_group": "P2/m", "cell": {"a": 7.391, "b": 4.225, "c": 8.044, "beta": 107.54}, "sites": [["Rb", "1a", 0, 0, 0], ["Rb", "1e", 0.5, 0.5, 0], ["Sr", "1f", 0, 0.5, 0.5], ["U", "1g", 0.5, 0, 0.5], ["S", "2m", 0.2627, 0, 0.6961], ["S", "2n", 0.2912, 0.5, 0.3084]]}}, "values": {"formation_energy_eV_per_atom": -1.908, "energy_above_hull_meV_per_atom": 0, "cohesive_energy_eV_per_atom": 4.65, "band_gap_eV": 0.59, "gap_is_direct": false, "least_direct_gap_eV": 0.83, "density_g_per_cm3": 4.43, "volume_Å3_per_atom": 29.25, "magnetic_order": "ferromagnetic", "kind_of_order_is_decided_in_this_method": false, "net_moment_μB_per_formula_unit": 2.0, "dimensions_of_bonding": 3, "is_polar": false, "nearest_neighbours_Å": {"U–S": 2.68, "Sr–S": 2.96, "Rb–S": 3.25}, "neighbours": {"Rb1": "6 S (4 at 3.41 and 2 at 3.50 Å) [RbS₆ octahedron, angles 76 to 104°]", "Rb2": "6 S (2 at 3.25 and 4 at 3.27 Å) [RbS₆ octahedron, angles 74 to 106°]", "Sr": "6 S (4 at 2.96 and 2 at 2.97 Å) [SrS₆ octahedron, angles 80 to 100°]", "U": "6 S (2 at 2.68 and 4 at 2.80 Å) [US₆ octahedron, angles 82 to 98°]", "S1": "1 U at 2.68 Å, 2 Sr at 2.96 Å and 3 Rb (2 at 3.27 and 1 at 3.50 Å)", "S2": "2 U at 2.80 Å, 1 Sr at 2.97 Å and 3 Rb (1 at 3.25 and 2 at 3.41 Å)"}, "lowest_mixture_of_other_formulas": [{"formula": "Rb2US3", "space_group": "C2/m", "share_of_atoms": 0.75, "formation_energy_eV_per_atom": -1.705, "structure_is_by_analogy": true}, {"formula": "SrS", "space_group": "Fm-3m", "share_of_atoms": 0.25, "formation_energy_eV_per_atom": -2.489, "structure_is_from": "the Materials Project"}], "energy_above_that_mixture_meV_per_atom": -7}, "notes_on_the_results": {"notes": ["Through its 6 S, Sr shares edges with 2 Sr and 4 U. Through its 6 S, U shares edges with 4 Sr and 2 U. That count leaves out Rb.", "The magnetic order is undecided, since the lowest states are too close to rank with confidence.", "The band gap is indirect, from Γ to the zone-boundary point k = (0, 0.5, 0.5). Both edges of the gap belong to the majority spin. The least direct gap within one spin lies at a point near k = (0.39, 0, −0.33). r²SCAN puts the filled 5f levels of uranium too high and the empty ones too low, so the real gap may be much wider than r²SCAN's. Here k is in the reciprocal axes of the conventional cell.", "Its bands and formation energy have no values with spin–orbit coupling, since the further runs for that didn't find the crystal's gap again, even without the coupling. In r²SCAN+rVV10 their gaps are 0.52 eV with it and none without it, on their own k-mesh."]}, "run_times": {"relaxation_and_ground_state": ["The learned potential PET-OMat, first guess at the structure, which DFT may not use (8 atoms): 9 s on 4 vCPUs (AMD EPYC).", "r²SCAN+rVV10 single point, 7 runs (8 atoms): from 15 s (80 k-points, light settings) to 44 s (96 k-points, spin-polarised, light settings) on 4 vCPUs (Intel Xeon), summing to 3.8 min.", "r²SCAN+rVV10 single point, 16 runs (spin-polarised): from 12 s (16 atoms, 40 k-points, light settings) to 64 s (32 atoms, 40 k-points) on 16 vCPUs (Intel Xeon), summing to 6.3 min.", "r²SCAN+rVV10 relaxation (8 atoms, 168 k-points, spin-polarised, 6 steps): 3.6 min on 16 vCPUs (Intel Xeon).", "r²SCAN+rVV10 single point with band energies, 4 runs (8 atoms, spin-polarised): from 10 s (54 k-points, bands at 20 k-points) to 18 s (160 k-points, bands at 170 k-points) on 16 vCPUs (Intel Xeon), summing to 60 s.", "r²SCAN+rVV10+SOC single point with band energies (8 atoms, 54 k-points, bands at 20 k-points): 23 s on 16 vCPUs (Intel Xeon).", "Together these used 3.3 vCPU-hours."]}}